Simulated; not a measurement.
{"formula": "C16H12O11U", "space_group": "P-1", "property": "electric field gradients and quadrupole couplings", "method": {"name": "r²SCAN+rVV10", "program": "dft", "known_error": "In our tests on 74 crystals, 83 quadrupole couplings of various elements lay typically 10% from the measured ones, and within 25% four times in five, though small ones can be far off."}, "notes": ["The gradients are for atoms at rest. Vzz is the tensor's principal value of largest size. A coupling is the size of eQVzz/h, for the isotope's tabulated quadrupole moment Q (Stone, IAEA, INDC(NDS)-0833, 2021). A site's number counts its element's sites in the structure's order. The gradients are calculated with harder PAW data than usual, which can change the gradients at elements other than U by about a tenth.", "Spin–orbit coupling is left out, which can move the gradients at and beside U. In our tests it moved some heavy elements' by next to nothing, and Bi's in Bi₂Se₃ by over half.", "Our tests had no ²H. Where water or a CH₃, NH₃ or NH₄ group turns, a measured coupling is an average, and can be far smaller.", "The remaining notes are on the crystal's structure and ground state.", "In a crystal of molecules, the gap in r²SCAN+rVV10 was typically 35 to 45% narrower than by G₀W₀ in our tests.", "With spin–orbit coupling a gap in r²SCAN+rVV10 is usually too narrow, so it needn't be nearer the real one than the gap without."], "caution": "Some of these results are doubtful; see the notes after them.", "values": {"sites": {"U": {"Vzz_1e21_V_per_m2": 109, "asymmetry": 0.07, "Vzz_axis": "towards a neighbouring O"}, "H1": {"Vzz_1e21_V_per_m2": 3.33, "asymmetry": 0.13, "isotope": "2H", "quadrupole_coupling_size_MHz": 0.23, "highest_NQR_line_MHz": 0.18}, "H2": {"Vzz_1e21_V_per_m2": 2.68, "asymmetry": 0.02, "isotope": "2H", "quadrupole_coupling_size_MHz": 0.185, "highest_NQR_line_MHz": 0.14}, "H3": {"Vzz_1e21_V_per_m2": 2.78, "asymmetry": 0.15, "isotope": "2H", "quadrupole_coupling_size_MHz": 0.192, "highest_NQR_line_MHz": 0.151}, "H4": {"Vzz_1e21_V_per_m2": 2.47, "asymmetry": 0.14, "isotope": "2H", "quadrupole_coupling_size_MHz": 0.171, "highest_NQR_line_MHz": 0.134}, "H5": {"Vzz_1e21_V_per_m2": 2.63, "asymmetry": 0.04, "isotope": "2H", "quadrupole_coupling_size_MHz": 0.182, "highest_NQR_line_MHz": 0.138}, "H6": {"Vzz_1e21_V_per_m2": 2.74, "asymmetry": 0.04, "isotope": "2H", "quadrupole_coupling_size_MHz": 0.189, "highest_NQR_line_MHz": 0.144}, "H7": {"Vzz_1e21_V_per_m2": 2.72, "asymmetry": 0.06, "isotope": "2H", "quadrupole_coupling_size_MHz": 0.188, "highest_NQR_line_MHz": 0.144}, "H8": {"Vzz_1e21_V_per_m2": 2.67, "asymmetry": 0.07, "isotope": "2H", "quadrupole_coupling_size_MHz": 0.185, "highest_NQR_line_MHz": 0.142}, "H9": {"Vzz_1e21_V_per_m2": 2.75, "asymmetry": 0.03, "isotope": "2H", "quadrupole_coupling_size_MHz": 0.19, "highest_NQR_line_MHz": 0.144}, "H10": {"Vzz_1e21_V_per_m2": 2.25, "asymmetry": 0.18, "isotope": "2H", "quadrupole_coupling_size_MHz": 0.156, "highest_NQR_line_MHz": 0.124}, "H11": {"Vzz_1e21_V_per_m2": 2.79, "asymmetry": 0.06, "isotope": "2H", "quadrupole_coupling_size_MHz": 0.193, "highest_NQR_line_MHz": 0.148}, "H12": {"Vzz_1e21_V_per_m2": 2.64, "asymmetry": 0.05, "isotope": "2H", "quadrupole_coupling_size_MHz": 0.183, "highest_NQR_line_MHz": 0.139}, "C1": {"Vzz_1e21_V_per_m2": 4.59, "asymmetry": 0.4}, "C2": {"Vzz_1e21_V_per_m2": 4.49, "asymmetry": 0.06}, "C3": {"Vzz_1e21_V_per_m2": 2.7, "asymmetry": 0.62}, "C4": {"Vzz_1e21_V_per_m2": 4.58, "asymmetry": 0.73}, "C5": {"Vzz_1e21_V_per_m2": 2.63, "asymmetry": 0.64}, "C6": {"Vzz_1e21_V_per_m2": 4.59, "asymmetry": 0.12}, "C7": {"Vzz_1e21_V_per_m2": 4.66, "asymmetry": 0.35}, "C8": {"Vzz_1e21_V_per_m2": 4.39, "asymmetry": 0.12}, "C9": {"Vzz_1e21_V_per_m2": 3.85, "asymmetry": 0.08}, "C10": {"Vzz_1e21_V_per_m2": 2.66, "asymmetry": 0.56}, "C11": {"Vzz_1e21_V_per_m2": 4.3, "asymmetry": 0.07}, "C12": {"Vzz_1e21_V_per_m2": 4.64, "asymmetry": 0.12}, "C13": {"Vzz_1e21_V_per_m2": 2.49, "asymmetry": 0.72}, "C14": {"Vzz_1e21_V_per_m2": 3.77, "asymmetry": 0.03}, "C15": {"Vzz_1e21_V_per_m2": 4.76, "asymmetry": 0.65}, "C16": {"Vzz_1e21_V_per_m2": 4.75, "asymmetry": 0.16}, "O1": {"Vzz_1e21_V_per_m2": -12.5, "asymmetry": 0.74, "isotope": "17O", "quadrupole_coupling_size_MHz": 7.75, "highest_NQR_line_MHz": 2.14}, "O2": {"Vzz_1e21_V_per_m2": -11.6, "asymmetry": 0.87, "isotope": "17O", "quadrupole_coupling_size_MHz": 7.2, "highest_NQR_line_MHz": 1.95}, "O3": {"Vzz_1e21_V_per_m2": -11.9, "asymmetry": 0.82, "isotope": "17O", "quadrupole_coupling_size_MHz": 7.35, "highest_NQR_line_MHz": 2.0}, "O4": {"Vzz_1e21_V_per_m2": -13.6, "asymmetry": 0.29, "isotope": "17O", "quadrupole_coupling_size_MHz": 8.41, "highest_NQR_line_MHz": 2.48}, "O5": {"Vzz_1e21_V_per_m2": 0.27, "asymmetry": 0.59, "isotope": "17O", "quadrupole_coupling_size_MHz": 0.167, "highest_NQR_line_MHz": 0.047}, "O6": {"Vzz_1e21_V_per_m2": 9.54, "asymmetry": 0.87, "isotope": "17O", "quadrupole_coupling_size_MHz": 5.9, "highest_NQR_line_MHz": 1.59}, "O7": {"Vzz_1e21_V_per_m2": 12.8, "asymmetry": 0.16, "isotope": "17O", "quadrupole_coupling_size_MHz": 7.89, "highest_NQR_line_MHz": 2.36}, "O8": {"Vzz_1e21_V_per_m2": -9.82, "asymmetry": 0.72, "isotope": "17O", "quadrupole_coupling_size_MHz": 6.08, "highest_NQR_line_MHz": 1.69}, "O9": {"Vzz_1e21_V_per_m2": 0.32, "asymmetry": 0.22, "isotope": "17O", "quadrupole_coupling_size_MHz": 0.199, "highest_NQR_line_MHz": 0.059}, "O10": {"Vzz_1e21_V_per_m2": 12.2, "asymmetry": 0.14, "isotope": "17O", "quadrupole_coupling_size_MHz": 7.55, "highest_NQR_line_MHz": 2.26}, "O11": {"Vzz_1e21_V_per_m2": -12.4, "asymmetry": 0.56, "isotope": "17O", "quadrupole_coupling_size_MHz": 7.66, "highest_NQR_line_MHz": 2.18}}}, "structure": {"cell": {"a": 6.557, "b": 10.442, "c": 13.056, "alpha": 84.92, "beta": 82.57, "gamma": 71.11}, "sites": [["U", "2i", 0.0847, 0.3135, 0.3422], ["H", "2i", 0.164, 0.5752, 0.8429], ["H", "2i", 0.0902, 0.348, 0.8151], ["H", "2i", -0.072, 0.6509, 0.894], ["H", "2i", 0.1921, 0.0876, 0.1109], ["H", "2i", 0.2214, 0.0709, 0.5733], ["H", "2i", 0.288, 0.92, 0.8882], ["H", "2i", 0.3039, 0.8722, 0.1425], ["H", "2i", 0.3082, 0.877, 0.7029], ["H", "2i", 0.3138, 0.8516, 0.4719], ["H", "2i", 0.3878, 0.6099, 0.9817], ["H", "2i", 0.4471, 0.603, 0.4728], ["H", "2i", 0.4835, 0.5131, 0.6931], ["C", "2i", 0.0959, 0.3376, 0.6096], ["C", "2i", 0.1382, 0.2452, 0.7901], ["C", "2i", 0.1491, 0.2212, 0.6863], ["C", "2i", 0.1856, 0.1671, 0.9714], ["C", "2i", 0.1898, 0.1367, 0.8626], ["C", "2i", 0.2118, 0.0882, 0.6547], ["C", "2i", 0.2283, 0.0275, 0.3124], ["C", "2i", 0.2488, 0.0039, 0.8313], ["C", "2i", 0.26, 0.9801, 0.7272], ["C", "2i", 0.3036, 0.8784, 0.3074], ["C", "2i", 0.3363, 0.8146, 0.2149], ["C", "2i", 0.3429, 0.8008, 0.4001], ["C", "2i", 0.4151, 0.6734, 0.2155], ["C", "2i", 0.4186, 0.6607, 0.4002], ["C", "2i", 0.455, 0.6014, 0.1194], ["C", "2i", 0.4578, 0.5964, 0.3079], ["O", "2i", 0.0111, 0.6069, 0.8303], ["O", "2i", 0.0283, 0.4557, 0.6425], ["O", "2i", 0.1218, 0.3147, 0.5149], ["O", "2i", 0.177, 0.28, -0.0041], ["O", "2i", 0.1862, 0.689, 0.628], ["O", "2i", 0.1836, 0.1079, 0.233], ["O", "2i", 0.1941, 0.0635, 0.038], ["O", "2i", 0.2073, 0.0781, 0.3992], ["O", "2i", 0.355, 0.3136, 0.3064], ["O", "2i", 0.3515, 0.6695, 0.0426], ["O", "2i", 0.4235, 0.5175, 0.8867]], "relaxed_in": "r²SCAN+rVV10", "starting_structure": "a measured one from the Crystallography Open Database"}, "ground_state": {"method": "r²SCAN+rVV10", "program": "dft", "energy_above_hull_meV_per_atom": 148, "magnetic_order": "none"}, "notes_on_the_results": {"notes": ["Where the asymmetry is near 1, Vzz's sign and axis say little.", "The remaining notes are on the crystal's structure and ground state.", "Its volume ends 6% smaller than in the measured structure from which it began. The calculation leaves out thermal and zero-point expansion.", "The ground state's band edges weren't searched for again with spin–orbit coupling, so its gap with that may be too wide."]}, "run_times": {"this_property": ["r²SCAN+rVV10 single point with electric field gradients (80 atoms, 60 k-points, 800 eV cutoff): 10 min on 16 vCPUs (Intel Xeon)."]}}